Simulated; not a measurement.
{"formula": "AgGaSe2", "space_group": "I-42d", "property": "Pockels effect", "method": {"name": "r²SCAN perturbation theory for χ⁽²⁾, the Raman tensors, the Born charges and the vibrations at Γ, in a clamped cell at 0 K and at low optical frequency", "program": "The DFT code, with our own scripts for combining those by Veithen, Gonze and Ghosez's formula", "known_error": "The error of these figures isn't known, since our tests against measurement counted no such run."}, "notes": ["The remaining notes are on the crystal's structure and ground state.", "r²SCAN puts Cu's and Ag's filled d levels too high, so such a compound's gap is typically 0.6 to 1.1 eV too narrow, and can close."], "caution": "Some of these results are doubtful; see the notes after them.", "values": {"largest_r_pm_per_V": null, "largest_n3r_pm_per_V": null, "largest_n3r_over_the_permittivity_along_the_field_pm_per_V": null}, "structure": {"cell": {"a": 6.016, "c": 10.995}, "sites": [["Ag", "4a", 0, 0, 0], ["Ga", "4b", 0, 0, 0.5], ["Se", "8d", 0.2823, 0.25, 0.125]], "relaxed_in": "r²SCAN", "starting_structure": "a measured one from the Crystallography Open Database"}, "ground_state": {"method": "r²SCAN", "program": "dft", "energy_above_hull_meV_per_atom": 0, "magnetic_order": "none"}, "notes_on_the_results": {"notes": ["This run failed a check, so its figures are only in these notes, as calculated, and aren't given as values. The program's own bound on the numerical error of its third-order response, in r²SCAN, stayed over a quarter of the largest entry on the meshes that were tried.", "The electrons' response keeps r²SCAN's own gap, which is about 0.8 eV on its k-mesh, though a mesh can miss the band edges. The cell is clamped, as above its acoustic resonances, so the part that a piezoelectric strain adds is left out.", "r in pm/V, with its electrons' and its ions' parts in brackets, and x, y and z along a, b and c: r₄₁ = −4.30 (−3.20, −1.10), r₆₃ = −3.84 (−3.15, −0.70), and symmetry gives the rest.", "The largest coefficient for any polarisation of the light and direction of the field is 4.81 pm/V, for light polarised at θ = 52° from z and φ = 45° from x, and a field at θ = 60° from z and φ = 45° from x. The clamped permittivity along that field is 10.6.", "Of that coefficient, taken as positive, the electrons give +3.67 pm/V and the ions +1.14. The ions' largest parts come from the vibrations at 130 cm⁻¹ (+0.45 pm/V, with its kinetic energy 36% on Ag, 35% on Se and 29% on Ga), 154 cm⁻¹ (+0.41 pm/V, with 69% on Se and 29% on Ag) and 147 cm⁻¹ (+0.37 pm/V, with 72% on Se, 18% on Ag and 10% on Ga).", "The electrons' refractive index n at low frequency is 2.794 for light polarised across c and 2.769 along it. A field E changes the refractive index n by −n³rE/2.", "The product n³r reaches 104 pm/V, for about the same light and field as r.", "The ratio of n³r to the clamped permittivity along the field reaches 9.79 pm/V, for about the same light and field as r.", "The k-points, the basis and the real-space grids leave an error of up to about 61% of the largest entry of χ⁽²⁾ or of the Raman tensors. That is the program's own bound, whose part from the k-points was 2 to 25 times the true error in our tests."]}, "run_times": {"this_property": ["r²SCAN DFPT Raman tensors and χ⁽²⁾ with their ground state, 3 runs (8 atoms): from 8.5 min (4×4×4 k-mesh, 6×6×6 k-mesh for the field's response in a reduced basis) to 84 min (7×7×7 k-mesh, 1,200-point k-mesh for the field's response in a reduced basis) on 16 vCPUs, summing to 2.9 h.", "r²SCAN DFPT Γ-point phonons, permittivity and Born charges with their ground state (8 atoms, 5×5×5 k-mesh, 10×10×10 k-mesh for the field's response in a reduced basis): 6.1 min on 16 vCPUs (AMD EPYC).", "Together these used 48 vCPU-hours."]}}